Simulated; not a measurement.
{"formula": "Rb3Ge2Br5Cl2", "space_group": "I4/mmm", "property": "refractive index and optical absorption", "method": {"name": "r²SCAN+rVV10 by independent particles, moved to HSE06's gap, without excitons, local fields, phonons or spin–orbit coupling", "program": "dft", "known_error": "In our tests on 54 crystals with direct gaps over 1.2 eV, it missed the refractive index measured below the gap by 3% on average, while Abbe numbers were about a quarter too high, and absorption near the edge was often only half the measured."}, "notes": ["The onsets share the error of HSE06's gap. In our tests on 31 oxides and halides of Zn, Cd, Ga, In, Ge, Sn or Sb, HSE06's gap was nearly always narrower than the measured one, by 0.55 eV on average.", "Coordinates of k are in the reciprocal axes of the conventional cell."], "caution": "Some of these results are doubtful; see the notes after them.", "structure": {"cell": {"a": 5.436, "c": 27.113}, "sites": [["Rb", "2a", 0, 0, 0], ["Rb", "4e", 0, 0, 0.1833], ["Ge", "4e", 0, 0, 0.3956], ["Br", "2b", 0, 0, 0.5], ["Br", "8g", 0, 0.5, 0.1007], ["Cl", "4e", 0, 0, 0.3015]], "relaxed_in": "r²SCAN+rVV10", "starting_structure": "a calculated one from the Alexandria database"}, "values": {"refractive_index_at_long_wavelengths": 2.32, "electronic_permittivity": 5.38, "refractive_index_at_589_nm": 2.58, "refractive_index_at_589_nm_by_polarisation": {"across c": 2.8, "along c": 2.15}, "birefringence_at_long_wavelengths": 0.444, "birefringence_at_589_nm": 0.644, "abbe_number": null, "onset_of_direct_absorption_at_1_per_μm_eV": 1.34, "onset_above_band_gap_eV": 0.0, "onset_of_direct_absorption_at_10_per_μm_eV": 2.04, "direct_absorption_at_589_nm_per_μm": 13, "efficiency_of_an_ideal_solar_cell_0.5_μm_thick_by_direct_absorption_percent": 33.5}, "ground_state": {"method": "r²SCAN+rVV10", "program": "dft", "energy_above_hull_meV_per_atom": 45, "magnetic_order": "none"}, "notes_on_the_results": {"notes": ["Every transition is moved up by 0.36 eV, which makes the least direct gap 1.34 eV, as in HSE06. That is also its band gap.", "The transition across r²SCAN+rVV10's least direct gap, at the zone-boundary point k = (0.5, 0.5, 0), is allowed: its Kane energy 2|p|²/m is 4.19 eV, as a mean over polarisations (6.3 across c and 0.00 along c). Another strong transition lies only 0.04 eV higher, and isn't counted.", "Some polarisation reaches 1 per μm at 1.34 eV, and at 2.47 eV all of them do, a spread of 1.14 eV. By axis, it is first reached at 1.34 eV across c and 2.47 eV along c.", "Up to 8 eV, the mean ε₂, smoothed by 0.1 eV, has peaks of 4.6 at 2.9 eV, 4.0 at 3.6 eV, 3.9 at 4.9 eV and 2.7 at 5.7 eV.", "Light of 589 nm lies above the direct gap, so the index there is the real part of a complex one, which we haven't tested and which can change fast with the wavelength. The mean index doesn't rise from 656 nm to 486, where it is 2.50 and 2.45, so it has no Abbe number.", "Sunlight (AM1.5G) offers 35.1 mA/cm² above the band gap of 1.34 eV, of which a film 500 nm thick on a mirror, with no reflection at its front, absorbs 35.0. With only the radiative loss of a perfect absorber with that gap, a film's efficiency would be 33.5%.", "Spin–orbit coupling, which is left out, narrows the band gap by 0.07 eV, and may move the onsets by as much.", "The remaining notes are on the crystal's structure and ground state.", "At its size, the gap in r²SCAN+rVV10 is typically 20 to 40% too narrow, by our tests, and can be under half the real one."]}, "run_times": {"this_property": ["HSE06 single point with band energies (12 atoms, 49 k-points, bands at 2 k-points): 30 s on 16 vCPUs (Intel Xeon).", "r²SCAN+rVV10 single point with independent-particle optics (12 atoms, 100 k-points, 50-point k-mesh for the optics, 121 bands, k·p interpolation between the k-points): 43 s on 4 vCPUs (Intel Xeon).", "r²SCAN+rVV10 single point with independent-particle optics (12 atoms, 100 k-points, 1 k-point for the optics, 21 empty bands): 41 s on 4 vCPUs (Intel Xeon).", "Together these used 14 vCPU-minutes."]}}